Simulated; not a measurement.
{"material": "amorphous Si₅₆Al₄₄ oxynitride with 47% N", "family": "silicate glasses and oxynitrides", "design": {"base": "Si", "second": "Al", "second_percent": 44, "third": null, "third_percent": 0, "fourth": null, "fourth_percent": 0, "nitrogen": 47}, "nominal_atomic_percent": {"Al": 18.02, "N": 27.75, "O": 31.29, "Si": 22.94}, "method": "One cell of this glass, which learned potentials quenched from the melt and DFT then relaxed. One cell's values scatter about the glass's. Springs kept the hot anions from pairing. So fast a quench leaves more disorder than a real glass has, and the composition may really crystallise or unmix. VASP then calculated the cells in r²SCAN+rVV10 at one k-point, without spin. A cell counts as relaxed if no force is over 0.15 eV/Å. A learned potential proposes how the ions follow a strain or a field, and directions in which it slides are pinned. That can leave one cell's modulus a fifth too high. The moduli are Voigt's averages, an upper bound. Neighbours are counted within 1.32 times the cation's usual distance to its three nearest anions, and their means are over the cations. The mean bond length averages each kind of bond's median. The formation energy is from the elements' crystals and molecules, whose runs had their own cutoff and k-meshes, with no correction. The electrons' responses are plain r²SCAN's. The spectrum is of independent electrons on a finer mesh, with the empty bands raised by HSE06's shift. Tauc's line is fitted where α is 30,000 to 200,000 per cm, and no gap is given where it ends well below the cells' lowest transitions. The index is at 633 nm, from ε∞ in a finite field, with that spectrum's dispersion.", "check_against_measurements": {"summary": "Against measurements on dense films and bulk glasses of oxides and oxynitrides, this method's mean error, and its root-mean-square error in a change, were: density 1% low and 5% (45 cases); Young's modulus 18% low and 21% (29 cases); index 1% high and 3% (34 cases); dielectric constant κ 3% low and 37% (76 cases); Tauc gap 13% low and 23% (31 cases, and 1 with no value). Over amorphous materials of all sorts, they were 1% high and 2% for 50 bond lengths, and 1% high and 13% for 53 coordination numbers. No formation energy or thermal conductivity was compared.", "properties": {"density": {"bar": "met", "least_change_taken_as_resolved": "12%"}, "Young's modulus": {"bar": "missed, with an error in a change of 21% (23% among films), against a bar of 11% and 64% for predicting no change", "least_change_taken_as_resolved": "26%"}, "refractive index": {"bar": "missed, with an error in a change of 4.1% among films, against a bar of 3.5% and 19% for predicting no change", "least_change_taken_as_resolved": "7%"}, "dielectric constant κ": {"bar": "missed, with an error in a change of 37% (45% among films), against a bar of 15% and 90% for predicting no change", "least_change_taken_as_resolved": "57%"}, "Tauc gap": {"bar": "missed, with an error in a change of 23%, against a bar of 9% and 39% for predicting no change", "least_change_taken_as_resolved": "26%"}, "mean bond length": {"bar": "missed, with an error in a change of 2.7% among films, against a bar of 2% and 22% for predicting no change", "least_change_taken_as_resolved": "4%"}, "mean coordination number": {"bar": "missed, with an error in a change of 13% (15% among films), against a bar of 10% and 69% for predicting no change", "least_change_taken_as_resolved": "17%"}}}, "atoms_in_the_cell": {"Al": 19, "N": 29, "O": 33, "Si": 24}, "density_g_per_cm3": 3.065, "youngs_modulus_gpa": 207.418, "mean_coordination": 4.209, "mean_bond_length_angstrom": 1.768, "formation_energy_ev_per_atom": -2.107, "static_dielectric_constant": 8.114, "refractive_index": 1.845, "tauc_gap_ev": 5.081, "bulk_modulus_gpa": 152.63, "shear_modulus_gpa": 81.436, "electronic_dielectric_constant": 3.331, "hse06_gap_between_levels_at_gamma_ev": 4.666, "failures": [], "structure_from_the_learned_potential": {"cubic_cell_side_angstrom": 10.479, "positions_angstrom": {"Al": [[5.306, 8.47, 5.247], [6.877, 0.167, 5.389], [0.141, 0.599, 9.828], [7.457, 4.825, 9.501], [4.132, 1.31, 5.862], [4.488, 4.344, 5.384], [5.365, 0.1, 0.897], [6.442, 7.467, 0.825], [9.016, 9.817, 6.965], [7.881, 3.183, 5.415], [5.581, 7.75, 8.491], [3.534, 6.437, 7.382], [1.248, 9.391, 1.274], [10.455, 3.185, 0.203], [7.086, 9.824, 8.902], [9.838, 8.706, 9.467], [6.624, 4.373, 1.569], [3.192, 5.24, 9.784], [3.81, 7.713, 0.337]], "N": [[2.098, 7.738, 7.534], [6.711, 3.112, 9.298], [7.213, 4.89, 5.451], [9.627, 6.961, 9.591], [0.256, 2.902, 2.057], [9.629, 8.058, 7.08], [3.093, 2.371, 1.863], [0.967, 7.045, 5.021], [5.485, 1.066, 2.473], [0.866, 4.65, 9.916], [7.625, 5.849, 7.989], [0.029, 5.723, 7.291], [7.72, 8.415, 1.856], [4.249, 0.905, 10.193], [4.749, 1.736, 7.573], [5.428, 7.171, 6.682], [4.25, 6.768, 9.223], [0.023, 1.579, 4.376], [9.978, 9.755, 0.589], [2.37, 8.821, 10.431], [7.22, 0.307, 0.138], [5.196, 4.443, 7.174], [2.615, 5.841, 3.168], [7.563, 2.717, 1.441], [1.471, 1.761, 0.013], [9.386, 2.018, 9.508], [9.737, 9.099, 3.566], [3.928, 3.555, 9.732], [7.145, 1.849, 4.454]], "O": [[1.462, 8.103, 2.563], [8.651, 6.872, 4.223], [6.957, 8.885, 4.477], [8.392, 0.508, 2.587], [0.687, 9.707, 8.78], [5.206, 3.773, 2.323], [8.963, 4.554, 0.056], [4.838, 6.758, 1.78], [8.543, 2.72, 6.926], [5.04, 5.495, 4.217], [5.154, 8.849, 0.736], [5.318, 9.592, 8.552], [4.172, 7.929, 4.071], [9.069, 3.967, 4.142], [2.402, 1.429, 5.835], [5.063, 10.294, 5.473], [2.974, 10.213, 8.015], [7.453, 5.41, 2.647], [1.05, 4.171, 4.493], [2.996, 5.371, 5.768], [2.571, 6.318, 0.648], [1.413, 0.262, 2.367], [6.984, 8.103, 9.54], [4.313, 2.681, 4.562], [7.237, 10.142, 7.083], [8.72, 0.017, 5.321], [8.844, 9.952, 8.755], [1.156, 9.714, 5.155], [10.404, 0.835, 7.0], [6.593, 5.666, 0.293], [0.642, 3.145, 7.676], [2.527, 5.096, 8.107], [0.132, 6.105, 1.608]], "Si": [[2.164, 8.984, 8.733], [8.046, 5.384, 4.092], [0.747, 8.478, 4.123], [6.422, 5.628, 6.775], [0.013, 3.198, 3.697], [7.622, 2.058, 10.321], [8.191, 8.256, 3.504], [9.778, 2.25, 7.774], [9.45, 0.286, 3.908], [1.668, 6.481, 1.964], [4.49, 2.448, 2.83], [9.145, 6.601, 7.938], [0.986, 0.817, 5.624], [5.141, 3.195, 8.451], [4.252, 6.512, 3.283], [1.836, 5.593, 4.646], [8.37, 9.868, 1.207], [0.975, 4.655, 8.202], [10.146, 5.71, 0.069], [0.669, 7.265, 6.732], [7.051, 1.712, 2.757], [1.52, 1.763, 1.784], [4.318, 0.421, 8.58], [3.272, 2.23, 0.102]]}}, "structure_relaxed_by_dft": {"cubic_cell_side_angstrom": 10.473, "positions_angstrom": {"Al": [[5.302, 8.468, 5.24], [6.878, 0.165, 5.391], [0.131, 0.6, 9.812], [7.455, 4.819, 9.5], [4.13, 1.306, 5.858], [4.476, 4.339, 5.381], [5.354, 0.091, 0.902], [6.437, 7.453, 0.816], [9.013, 9.817, 6.969], [7.871, 3.188, 5.415], [5.57, 7.76, 8.482], [3.532, 6.44, 7.373], [1.245, 9.388, 1.273], [10.455, 3.184, 0.192], [7.085, 9.822, 8.902], [9.839, 8.702, 9.451], [6.621, 4.381, 1.588], [3.184, 5.24, 9.773], [3.803, 7.704, 0.336]], "N": [[2.099, 7.737, 7.526], [6.706, 3.109, 9.287], [7.233, 4.907, 5.46], [9.615, 6.957, 9.597], [0.246, 2.897, 2.047], [9.623, 8.058, 7.09], [3.089, 2.376, 1.86], [0.968, 7.046, 5.014], [5.475, 1.05, 2.481], [0.879, 4.658, 9.914], [7.619, 5.841, 7.991], [0.034, 5.723, 7.295], [7.712, 8.405, 1.848], [4.251, 0.912, 10.19], [4.745, 1.738, 7.566], [5.427, 7.172, 6.679], [4.244, 6.767, 9.214], [0.02, 1.581, 4.374], [9.971, 9.755, 0.59], [2.361, 8.811, 10.422], [7.211, 0.309, 0.145], [5.197, 4.436, 7.159], [2.618, 5.825, 3.165], [7.545, 2.718, 1.451], [1.471, 1.768, 0.004], [9.37, 2.025, 9.509], [9.733, 9.095, 3.541], [3.93, 3.559, 9.723], [7.15, 1.842, 4.457]], "O": [[1.464, 8.096, 2.558], [8.676, 6.873, 4.22], [6.951, 8.871, 4.467], [8.377, 0.502, 2.585], [0.69, 9.706, 8.771], [5.215, 3.759, 2.338], [8.969, 4.539, 0.043], [4.839, 6.75, 1.78], [8.543, 2.709, 6.916], [5.046, 5.492, 4.224], [5.151, 8.836, 0.729], [5.318, 9.592, 8.553], [4.167, 7.932, 4.059], [9.055, 3.958, 4.123], [2.399, 1.428, 5.839], [5.063, 10.287, 5.468], [2.978, 10.208, 8.007], [7.448, 5.428, 2.654], [1.041, 4.168, 4.491], [2.997, 5.378, 5.763], [2.577, 6.305, 0.65], [1.426, 0.261, 2.364], [6.981, 8.098, 9.528], [4.298, 2.679, 4.562], [7.23, 10.133, 7.085], [8.722, 10.467, 5.322], [8.845, 9.965, 8.758], [1.143, 9.71, 5.151], [10.397, 0.836, 7.001], [6.594, 5.657, 0.3], [0.643, 3.14, 7.686], [2.535, 5.093, 8.093], [0.135, 6.088, 1.615]], "Si": [[2.164, 8.98, 8.722], [8.056, 5.387, 4.096], [0.742, 8.473, 4.115], [6.419, 5.633, 6.774], [0.007, 3.195, 3.688], [7.609, 2.065, 10.325], [8.189, 8.245, 3.493], [9.77, 2.249, 7.78], [9.446, 0.283, 3.907], [1.672, 6.474, 1.966], [4.481, 2.434, 2.83], [9.139, 6.593, 7.94], [0.98, 0.82, 5.624], [5.138, 3.195, 8.439], [4.252, 6.505, 3.283], [1.832, 5.588, 4.642], [8.362, 9.858, 1.205], [0.984, 4.654, 8.201], [10.142, 5.709, 0.072], [0.668, 7.265, 6.728], [7.037, 1.707, 2.764], [1.518, 1.764, 1.776], [4.319, 0.428, 8.578], [3.272, 2.239, 0.095]]}}, "run_times": ["melt and quench on the learned potential PET-MAD-S 1.6 (with VASP's single points, to correct its pressure), 6 runs (100 to 105 atoms): 6,186 to 6,363 s each on 4 vCPUs (AMD EPYC).", "r²SCAN+rVV10 relaxation in VASP, 6 runs (100 to 105 atoms): 227 to 292 s each on 16 vCPUs (AMD EPYC, Intel Xeon).", "r²SCAN response to a field in VASP, 4 runs (100 to 105 atoms): 391 to 761 s each on 16 vCPUs (AMD EPYC, Intel Xeon).", "r²SCAN+rVV10 force constants in VASP, 4 runs (100 to 105 atoms): 322 to 791 s each on 16 vCPUs (AMD EPYC).", "r²SCAN+rVV10 elastic constants in VASP, 6 runs (100 to 105 atoms): 452 to 882 s each on 16 vCPUs (AMD EPYC, Intel Xeon).", "HSE06 levels in VASP, 4 runs (100 to 105 atoms): 103 to 119 s each on 16 vCPUs (AMD EPYC, Intel Xeon).", "r²SCAN optical spectrum in VASP, 4 runs (100 to 105 atoms): 407 to 554 s each on 16 vCPUs (AMD EPYC, Intel Xeon)."]}